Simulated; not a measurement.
{"formula": "Mg2Pd4Cu3", "space_group": "C2/m", "property": "electric field gradients and quadrupole couplings", "method": {"name": "r²SCAN", "program": "our DFT code", "known_error": "In our tests on 74 crystals, 83 quadrupole couplings of various elements lay typically 10% from the measured ones, and within 25% four times in five, though small ones can be far off."}, "notes": ["The gradients are for atoms at rest. Vzz is the tensor's principal value of largest size. A coupling is the size of eQVzz/h, for the isotope's tabulated quadrupole moment Q (Stone, IAEA, INDC(NDS)-0833, 2021). A site's number counts its element's sites in the structure's order."], "caution": "Some of these results are doubtful; see the notes after them.", "values": {"sites": {"Mg": {"Vzz_1e21_V_per_m2": 0.5, "asymmetry": 0.5, "isotope": "25Mg", "quadrupole_coupling_size_MHz": 2.39, "highest_NQR_line_MHz": 0.686}, "Pd1": {"Vzz_1e21_V_per_m2": -3.69, "asymmetry": 0.86, "isotope": "105Pd", "quadrupole_coupling_size_MHz": 58.9, "highest_NQR_line_MHz": 15.9}, "Pd2": {"Vzz_1e21_V_per_m2": 5.73, "asymmetry": 0.13, "isotope": "105Pd", "quadrupole_coupling_size_MHz": 91.5, "highest_NQR_line_MHz": 27.3}, "Cu1": {"Vzz_1e21_V_per_m2": -2.11, "asymmetry": 0.05, "Vzz_axis": "at 48° to its shortest bond (to Pd)", "isotope": "63Cu", "quadrupole_coupling_size_MHz": 11.2, "highest_NQR_line_MHz": 5.61}, "Cu2": {"Vzz_1e21_V_per_m2": -0.89, "asymmetry": 1.0, "isotope": "63Cu", "quadrupole_coupling_size_MHz": 4.74, "highest_NQR_line_MHz": 2.74}}}, "structure": {"cell": {"a": 8.217, "b": 3.947, "c": 8.076, "beta": 104.43}, "sites": [["Mg", "4i", 0.3228, 0, 0.7772], ["Pd", "4i", 0.0175, 0, 0.339], ["Pd", "4i", 0.3394, 0, 0.1134], ["Cu", "2a", 0, 0, 0], ["Cu", "4i", 0.344, 0, 0.4483]], "relaxed_in": "r²SCAN", "starting_structure": "a calculated one from the Alexandria database"}, "ground_state": {"method": "r²SCAN", "program": "our DFT code", "energy_above_hull_meV_per_atom": 58, "magnetic_order": "none"}, "notes_on_the_results": {"notes": ["By Löwdin's projections, Cu1's d orbitals hold 9.82 electrons, and dxy + dx²−y² − (dxz + dyz)/2 − dz² is 0.00, with z along the axis of Vzz; Cu2's d orbitals hold 9.82 electrons, and dxy + dx²−y² − (dxz + dyz)/2 − dz² is 0.00, with z along the axis of Vzz. These counts move charge from anions to cations, so they compare only between sites with like neighbours, and to about 0.03 electron. A positive imbalance makes Vzz more positive, but uneven p orbitals, which aren't counted, often outweigh it.", "The gradient at Pd1 and Pd2 is what is left of large parts that cancel. In our repeats of gradients over 0.3 × 10²¹ V/m² that passed our other checks, our DFT code's and VASP's sizes differed by over a quarter at 3 of 36 sites of Pd and 12 of 55 of Pt.", "At Mg, Pd1 and Pd2, a coarser mesh of k-points may change the gradient by up to a quarter, or by 0.04 × 10²¹ V/m² where it is small.", "Where the asymmetry is near 1, Vzz's sign and axis say little."]}, "run_times": {"this_property": ["Our DFT code, r²SCAN single point with electric field gradients, 2 runs (9 atoms): 24 s (1,536 k-points) and 55 s (3,456 k-points) on 16 vCPUs (AMD EPYC).", "Our DFT code, r²SCAN single point (9 atoms, 768 k-points): 23 s on 16 vCPUs (AMD EPYC).", "Together these used 27 vCPU-minutes."]}}